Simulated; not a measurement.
{"formula": "CoSeS", "space_group": "P2_13", "property": "Bader charges", "method": {"name": "r²SCAN, with Bader's analysis of the density", "program": "our DFT code", "known_error": "In our tests on over 100 crystals, our DFT code's and VASP's mean charges of an element differed by 0.01 e in the median, and by about 0.3 e at most, in perchlorates, where our DFT code's match a calculation with all the electrons."}, "notes": ["A Bader charge is not an oxidation state: in a salt it's usually smaller, and in an alloy it also counts how the atoms share the space.", "Our own script averages the atoms' charges, and gives any maximum of the density on a bond between two like atoms of a non-metal or metalloid to those atoms.", "Electrons between the atoms, as in an electride, count as an atom's unless the density has a maximum there.", "The remaining notes are on the crystal's structure and ground state.", "Without a U, r²SCAN can turn an insulating sulfide or selenide with moments into a metal, as r²SCAN did GaV₄S₈ in our tests, though most such metals had no gap in HSE06 either.", "r²SCAN can give a metal moments that are too large, or that the real one lacks, and can choose the wrong order."], "caution": "The crystal's structure or ground state is in some doubt; see the notes after the results.", "structure": {"cell": {"a": 5.709}, "sites": [["Co", "4a", 0.0092, 0.0092, 0.0092], ["Se", "4a", 0.3832, 0.3832, 0.3832], ["S", "4a", 0.613, 0.613, 0.613]], "relaxed_in": "r²SCAN", "starting_structure": "a calculated one from the Materials Project"}, "values": {"mean_charges_e": {"Co": 0.65, "Se": -0.14, "S": -0.52}, "mean_basin_volumes_Å3": {"Co": 10.4, "Se": 18.7, "S": 17.4}}, "ground_state": {"method": "r²SCAN", "program": "our DFT code", "energy_above_hull_meV_per_atom": 24, "magnetic_order": "ferromagnetic"}, "notes_on_the_results": {"notes": ["The remaining notes are on the crystal's structure and ground state.", "The Co ions lie on a symmetry axis and, by a rough count from the net moment, may have their d level partly filled, and no run started from a Jahn–Teller distortion that alternates from ion to ion. So r²SCAN could have missed a gap that needs such a distortion, or an order of the orbitals or charges."]}, "run_times": {"this_property": ["Our DFT code, r²SCAN single point with Bader charges (12 atoms, 432 k-points, spin-polarised): 3.4 min on 4 vCPUs (Intel Xeon)."]}}